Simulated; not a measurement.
{"formula": "Rb3NpF6", "space_group": "P2_1/c", "property": "Bader charges", "method": {"name": "r²SCAN+U (U = 1 eV on Np), with Bader's analysis of the density", "program": "our DFT code", "known_error": "In our tests on over 100 crystals, our DFT code's and VASP's mean charges of an element differed by 0.01 e in the median, and by about 0.3 e at most, in perchlorates, where our DFT code's match a calculation with all the electrons."}, "notes": ["A Bader charge is not an oxidation state: in a salt it's usually smaller, and in an alloy it also counts how the atoms share the space.", "Our own script averages the atoms' charges, and gives any maximum of the density on a bond between two like atoms of a non-metal or metalloid to those atoms.", "The values leave out spin–orbit coupling.", "The remaining notes are on the crystal's structure and ground state.", "The ground state's moments on neptunium are the spins alone, without the orbital moments that spin–orbit coupling brings. The real moments on neptunium, and their order, may be quite different, or they may vanish.", "With spin–orbit coupling a gap in r²SCAN+U is usually too narrow, so it needn't be nearer the real one than the gap without.", "r²SCAN+U can choose the wrong magnetic order, or give one to a crystal that really has none."], "caution": "The crystal's structure or ground state is in some doubt; see the notes after the results.", "structure": {"cell": {"a": 6.686, "b": 6.952, "c": 11.395, "beta": 123.43}, "sites": [["Rb", "2a", 0, 0, 0], ["Rb", "4e", 0.2165, 0.0544, 0.7418], ["Np", "2d", 0.5, 0, 0.5], ["F", "4e", 0.1699, 0.1813, 0.4452], ["F", "4e", 0.2396, 0.7388, 0.4174], ["F", "4e", 0.3974, 0.0656, 0.2737]], "relaxed_in": "r²SCAN+U (U = 1 eV on Np)", "starting_structure": "a calculated one from the Alexandria database"}, "values": {"mean_charges_e": {"Rb": 0.91, "Np": 2.31, "F": -0.84}, "mean_basin_volumes_Å3": {"Rb": 27.0, "Np": 19.9, "F": 19.1}}, "ground_state": {"method": "r²SCAN+U", "program": "our DFT code", "energy_above_hull_meV_per_atom": 49, "magnetic_order": "ferromagnetic", "kind_of_order_is_decided_in_this_method": false}, "notes_on_the_results": {"notes": ["The basins leave out 2% of the cell, where the density is under 0.001 electrons per bohr³.", "The remaining notes are on the crystal's structure and ground state.", "The magnetic order is undecided, since the lowest states are too close to rank with confidence.", "The gap depends on the order: in r²SCAN+U and on the same k-points, another state, with opposed spins and no net moment, has a gap that is 0.05 eV wider."]}, "run_times": {"this_property": ["Our DFT code, r²SCAN+U single point with Bader charges (20 atoms, 96 k-points, spin-polarised): 30 s on 16 vCPUs (AMD EPYC)."]}}